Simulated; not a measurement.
{"formula": "Ag2HgGeTe2S2", "space_group": "C2", "property": "Raman spectrum", "method": {"name": "harmonic modes at Γ, from force constants by displacements in r²SCAN+rVV10, and Born charges and Raman tensors by perturbation theory in r²SCAN, with Placzek's formula for a powder's areas at 532 nm and 300 K, off resonance", "program": "The DFT code, with our own scripts for the modes, their symmetries and their areas", "known_error": "In our tests on 40 insulators, half of 110 measured Raman lines were met within 1.4%, and nine in ten within 7%."}, "notes": ["Strongest means of largest area. Widths aren't calculated, and a narrow line may stand taller.", "Only a few kinds of bond are examined in naming a mode's motion, so it may also stretch others.", "Stability away from Γ wasn't calculated.", "The values leave out spin–orbit coupling.", "The remaining notes are on the crystal's structure and ground state.", "r²SCAN+rVV10 puts Cu's and Ag's filled d levels too high, so such a compound's gap is typically 0.6 to 1.1 eV too narrow, and can close.", "With spin–orbit coupling a gap in r²SCAN+rVV10 is usually too narrow, so it needn't be nearer the real one than the gap without."], "caution": "Some of these results are doubtful; see the notes after them.", "structure": {"cell": {"a": 13.286, "b": 5.929, "c": 5.912, "beta": 114.69}, "sites": [["Ag", "4c", 0.245, 0, 0.3191], ["Hg", "2a", 0, 0.4226, 0], ["Ge", "2b", 0, 0.9197, 0.5], ["Te", "4c", 0.139, 0.1829, 0.8427], ["S", "4c", 0.1063, 0.7268, 0.3582]], "relaxed_in": "r²SCAN+rVV10", "starting_structure": "a calculated one from the Open Quantum Materials Database"}, "values": {"lines_allowed_by_symmetry": 21, "strongest_line_cm-1": null, "strongest_line_percent_of_area": null, "strongest_line_efficiency_1e-9_per_cm_per_sr": null, "total_efficiency_1e-9_per_cm_per_sr": null, "lines": [{"frequency_cm-1": 22, "symmetry": "B", "area_percent_of_strongest": null, "kinetic_energy_and_motion": "Hg 49%, Ag 30%, Te 18%"}, {"frequency_cm-1": 27, "symmetry": "A", "area_percent_of_strongest": null, "kinetic_energy_and_motion": "Ag 48%, Hg 32%, Te 18%"}, {"frequency_cm-1": 40, "symmetry": "A", "area_percent_of_strongest": null, "kinetic_energy_and_motion": "Ag 64%"}, {"frequency_cm-1": 40, "symmetry": "B", "area_percent_of_strongest": null, "kinetic_energy_and_motion": "Hg 50%, Te 23%"}, {"frequency_cm-1": 54, "symmetry": "B", "area_percent_of_strongest": null, "kinetic_energy_and_motion": "Ag 77%"}, {"frequency_cm-1": 60, "symmetry": "A", "area_percent_of_strongest": null, "kinetic_energy_and_motion": "Ag 80%"}, {"frequency_cm-1": 91, "symmetry": "B", "area_percent_of_strongest": null, "kinetic_energy_and_motion": "Ag 51%, Te 27%"}, {"frequency_cm-1": 95, "symmetry": "A", "area_percent_of_strongest": null, "kinetic_energy_and_motion": "Te 36%, Ag 34%, Hg 20%"}, {"frequency_cm-1": 116, "symmetry": "B", "area_percent_of_strongest": null, "kinetic_energy_and_motion": "Ag 32%, Te 29%, Hg 17%"}, {"frequency_cm-1": 128, "symmetry": "A", "area_percent_of_strongest": null, "kinetic_energy_and_motion": "Te 75%, Ag 16%"}, {"frequency_cm-1": 128, "symmetry": "B", "area_percent_of_strongest": null, "kinetic_energy_and_motion": "Te 65%, Ag 17%"}, {"frequency_cm-1": 133, "symmetry": "A", "area_percent_of_strongest": null, "kinetic_energy_and_motion": "Te 79%"}, {"frequency_cm-1": 155, "symmetry": "B", "area_percent_of_strongest": null, "kinetic_energy_and_motion": "Te 44%, Ge 24%"}, {"frequency_cm-1": 185, "symmetry": "A", "area_percent_of_strongest": null, "kinetic_energy_and_motion": "Ge 44%, Te 40%"}, {"frequency_cm-1": 210, "symmetry": "B", "area_percent_of_strongest": null, "kinetic_energy_and_motion": "S 89%"}, {"frequency_cm-1": 215, "symmetry": "B", "area_percent_of_strongest": null, "kinetic_energy_and_motion": "Ge 50%, Te 26%, S 20%"}, {"frequency_cm-1": 240, "symmetry": "B", "area_percent_of_strongest": null, "kinetic_energy_and_motion": "S 69%, Ge 22%"}, {"frequency_cm-1": 242, "symmetry": "A", "area_percent_of_strongest": null, "kinetic_energy_and_motion": "S 92%"}, {"frequency_cm-1": 243, "symmetry": "A", "area_percent_of_strongest": null, "kinetic_energy_and_motion": "S 82%, Ag 16%"}, {"frequency_cm-1": 335, "symmetry": "A", "area_percent_of_strongest": null, "kinetic_energy_and_motion": "S 82%, Ge 18%; stretches Ge–S"}, {"frequency_cm-1": 366, "symmetry": "B", "area_percent_of_strongest": null, "kinetic_energy_and_motion": "S 67%, Ge 33%; stretches Ge–S"}], "optical_modes_by_where_symmetry_allows_them": {"Raman and infrared": "10A + 11B"}, "mean_electronic_permittivity": 10.48}, "ground_state": {"method": "r²SCAN+rVV10", "program": "dft", "energy_above_hull_meV_per_atom": 47, "magnetic_order": "none"}, "notes_on_the_results": {"notes": ["In r²SCAN+rVV10 the least direct gap is only 0.43 eV, under our limit of 0.7 eV, below which a response of third order depends strongly on the gap, and may not be converged. So the lines' areas are unsettled, and nothing that rests on them counts as a value.", "Its lines under 50 cm⁻¹ aren't counted among the strongest, in the shares or in the efficiencies. They lie close to the laser's own line, and their areas go nearly as the inverse square of an unsure frequency. As calculated, and in percent of the strongest line above 50 cm⁻¹, those areas are 169 at 22, 74 at 27, 33 at 40 and 18 at 40 cm⁻¹.", "By the unsettled areas, the line of largest area above 50 cm⁻¹, at 185 cm⁻¹ and of symmetry A, has an efficiency of 27372 × 10⁻⁹ per cm and steradian, and 36% of the area of all the transverse lines above 50 cm⁻¹. Together, they have 76715 × 10⁻⁹ per cm and steradian.", "In the vibration at 185 cm⁻¹, with the largest move of an atom taken as 0.1 Å, the first-order changes of length include +0.11 Å for Ge–Te (2.61 Å long), −0.06 Å for Hg–S (2.69 Å long) and −0.03 to −0.02 Å for Ag–Te (2.79 to 2.84 Å long, and changing most at 2.84).", "With a least direct gap of only 0.43 eV in r²SCAN+rVV10, the Raman strengths are rough, and in our test a gap of 1.2 eV gave ZnO the wrong strongest line. They grow fast as a gap narrows, so any error in the gap shows in them, and a laser of 2.33 eV that is near the real gap, or above it, gives other strengths, by resonance.", "Polar modes are given at their transverse frequencies, with only the Raman area that is scattered within about 15 cm⁻¹ of those. Their longitudinal and oblique waves scatter at other frequencies, up to 382 cm⁻¹, and are left out of the lines, the total and the shares."]}, "run_times": {"this_property": ["r²SCAN+rVV10 finite-difference Γ-point phonons with their ground state (8 atoms, 200 k-points): 3.4 min on 16 vCPUs (AMD EPYC).", "r²SCAN DFPT permittivity and Born charges with their ground state (8 atoms, 200 k-points, further k-points of its own for the field's response): 2.1 min on 16 vCPUs (Intel Xeon).", "r²SCAN DFPT Raman tensors and χ⁽²⁾ with their ground state (8 atoms, 4×4×4 k-mesh, 9×9×9 k-mesh for the density and further k-points of its own for the field's response): 24 min on 16 vCPUs (AMD EPYC).", "Together these used 8.0 vCPU-hours."]}}